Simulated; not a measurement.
{"formula": "Er4YAl15", "space_group": "R-3m", "property": "optical response and colour of a metal", "method": {"name": "r²SCAN", "program": "our DFT code", "known_error": "In our tests on 21 metals, its reflectance near 633 nm missed the measured one by 4 percentage points in the median, but by 19 to 28 in copper, TiN and AuAl₂, and in an earlier test by 38 in VN."}, "notes": ["The spectrum is that of independent particles, without local fields or spin–orbit coupling. The free electrons' damping isn't calculated, but taken as 0.1 eV. The transitions between bands are smeared by 0.1 eV, and their lifetimes, which would smooth peaks and dips, are left out.", "A reflectance is a flat surface's at normal incidence, and the colour is that of its mirror reflection in daylight. They and ε are means over polarisations. The film is free-standing and has that mean ε, and the sunlight is AM1.5G. The sphere is far smaller than the wavelength, and a value for a range is a mean over photon energy.", "The 4f electrons of Er are held in the core, so every transition from or to them is missing.", "The lowest plasmon is taken as the first energy at which ε₁ rises through zero with an ε₂ under 2, or under 5 if that zero is sharp. The strongest peak of energy loss can lie far higher. Over 8 eV ε₁ often grazes zero, so the plasmon can be many eV wide, and another zero could have counted. Its energy hasn't been tested against measurement.", "The remaining notes are on the crystal's structure and ground state.", "Er is calculated as trivalent, with its 4f electrons held in the core, so their moment and levels are left out. Its PAW file is pslibrary's, regenerated with an added f projector that was set by agreement with VASP."], "structure": {"cell": {"a": 6.048, "c": 35.625}, "sites": [["Er", "6c", 0, 0, 0.1311], ["Er", "6c", 0, 0, 0.4001], ["Y", "3a", 0, 0, 0], ["Al", "9e", 0.5, 0, 0], ["Al", "18h", 0.1492, 0.8508, 0.7332], ["Al", "18h", 0.1639, 0.8361, 0.1998]], "relaxed_in": "r²SCAN", "starting_structure": "a calculated one from the Materials Project"}, "values": {"unscreened_plasma_energy_of_free_electrons_eV": 3.96, "least_unscreened_plasma_energy_over_polarisations_eV": 3.85, "polarisation_of_plasmon_and_onset": "none, as they are those of the mean ε", "lowest_plasmon_eV": 15.2, "interband_onset_eV": null, "reflectance_percent": {"450 nm": 61, "550 nm": 61, "633 nm": 62, "650 nm": 62}, "permittivity_at_633_nm": {"ε1": -1.0, "ε2": 33}, "interband_ε2": {"0.5 eV": 71, "0.75 eV": 47, "1 eV": 40, "1.25 eV": 32, "1.5 eV": 33, "2 eV": 32, "3 eV": 21, "5 eV": 7.6}, "plasmonic_quality_−ε1/ε2_at_633_nm": 0.03, "colour_CIELAB": {"L*": 83, "a*": 1, "b*": 0, "C*": 1}, "sunlight_absorbed_by_an_opaque_piece_percent": 37, "daylight_through_a_10_nm_film_percent": 14, "width_of_hyperbolic_range_eV": 0.0, "absorption_of_a_small_sphere_in_water_um2_per_um3": {"400 to 700 nm": 10, "700 to 1350 nm": 4.0}, "mean_interband_ε2_from_800_to_2500_nm": 42}, "ground_state": {"method": "r²SCAN", "program": "our DFT code", "energy_above_hull_meV_per_atom": 3, "magnetic_order_without_4f_moments": "none"}, "notes_on_the_results": {"notes": ["The free electrons' plasma energy is 3.96 eV (3.8 across c and 4.2 along c). The mean ε₁ first rises through zero at 1.19 eV, but with an ε₂ of 35 that is too damped to count as a plasmon. The lowest zero that is sharp, or has little loss, is the plasmon at 15.20 eV.", "The mean ε₂ of the transitions between bands is already over 1 at 0.3 eV, the lowest energy that is looked at, so no onset is given. A clear window, in which it stays under 1 just above the plasmon, is looked for only where the plasmon lies under 5 eV.", "The absorption of a small sphere of it in water has no strong, clear peak between 0.5 and 5 eV, but rises to 62 μm² per μm³ by 5 eV. The sphere's plasmon needs ε₁ near −3.5 and a small ε₂.", "From 0.68 eV to 0.90 eV, ε₁ is negative for one polarisation and positive for another, and that is the widest of several such stretches. But to count as hyperbolic it has to be larger in size than ε₂ in both, and no such range is 0.05 eV wide. Within that stretch it comes nearest at 0.76 eV, where ε is 5.0 + 55i across c and −29 + 41i along c."]}, "run_times": {"this_property": ["Our DFT code, r²SCAN single point with independent-particle optics (20 atoms, 196 k-points, 134 empty bands): 13 min on 16 vCPUs (AMD EPYC)."]}}